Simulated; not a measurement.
{"formula": "Rh4AsP", "space_group": "P4/mmm", "property": "optical response and colour of a metal", "method": {"name": "r²SCAN", "program": "dft", "known_error": "In our tests on 21 metals, its reflectance near 633 nm missed the measured one by 4 percentage points in the median, but by 19 to 28 in copper, TiN and AuAl₂, and in an earlier test by 38 in VN."}, "notes": ["The spectrum is that of independent particles, without local fields or spin–orbit coupling. The free electrons' damping isn't calculated, but taken as 0.1 eV. The transitions between bands are smeared by 0.1 eV, and their lifetimes, which would smooth peaks and dips, are left out.", "A reflectance is a flat surface's at normal incidence, and the colour is that of its mirror reflection in daylight. They and ε are means over polarisations. The film is free-standing and has that mean ε, and the sunlight is AM1.5G. The sphere is far smaller than the wavelength, and a value for a range is a mean over photon energy. The dip is the lowest clear local minimum from 390 to 750 nm, and its place is only rough.", "The lowest plasmon is taken as the first energy at which ε₁ rises through zero with an ε₂ under 2, or under 5 if that zero is sharp. The strongest peak of energy loss can lie far higher. Over 8 eV ε₁ often grazes zero, so the plasmon can be many eV wide, and another zero could have counted. Its energy hasn't been tested against measurement."], "structure": {"cell": {"a": 3.954, "c": 5.62}, "sites": [["Rh", "4i", 0, 0.5, 0.2584], ["As", "1a", 0, 0, 0], ["P", "1d", 0.5, 0.5, 0.5]], "relaxed_in": "r²SCAN", "starting_structure": "a calculated one from the Open Quantum Materials Database"}, "values": {"unscreened_plasma_energy_of_free_electrons_eV": 6.47, "least_unscreened_plasma_energy_over_polarisations_eV": 6.37, "polarisation_of_plasmon_and_onset": "none, as they are those of the mean ε", "lowest_plasmon_eV": 21.64, "interband_onset_eV": null, "reflectance_percent": {"450 nm": 50, "550 nm": 49, "633 nm": 49, "650 nm": 49}, "permittivity_at_633_nm": {"ε1": 0.99, "ε2": 16}, "dip_in_reflectance": {"wavelength_nm": 410, "reflectance_percent": 35}, "interband_ε2": {"0.5 eV": 18, "0.75 eV": 12, "1 eV": 15, "1.25 eV": 15, "1.5 eV": 14, "2 eV": 16, "3 eV": 8.2, "5 eV": 11}, "colour_CIELAB": {"L*": 76, "a*": -3, "b*": 1, "C*": 3}, "sunlight_absorbed_by_an_opaque_piece_percent": 41, "daylight_through_a_10_nm_film_percent": 27, "width_of_hyperbolic_range_eV": 0.0, "absorption_of_a_small_sphere_in_water_um2_per_um3": {"400 to 700 nm": 19, "700 to 1350 nm": 7.8}, "mean_interband_ε2_from_800_to_2500_nm": 14}, "ground_state": {"method": "r²SCAN", "program": "dft", "energy_above_hull_meV_per_atom": 11, "magnetic_order": "none"}, "notes_on_the_results": {"notes": ["The free electrons' plasma energy is 6.47 eV (6.5 across c and 6.4 along c). The mean ε₁ first rises through zero at 1.71 eV, but with an ε₂ of 15 that is too damped to count as a plasmon. The lowest zero that is sharp, or has little loss, is the plasmon at 21.64 eV.", "Up to 8 eV, the mean ε₂ of the transitions between bands has local peaks of 17 at 2.4 eV, 14 at 3.7 eV and 13 at 4.7 eV. It is already over 1 at 0.3 eV, the lowest energy that is looked at, so no onset is given. A clear window, in which it stays under 1 just above the plasmon, is looked for only where the plasmon lies under 5 eV.", "Between 0.5 and 5 eV, a small sphere of it in water absorbs with its most prominent peak at 2.84 eV, where its cross-section for each volume is 34 μm² per μm³ and ε is −0.97 + 7.7i for the polarisation that absorbs most. By 5 eV that cross-section has risen further, to 46. The sphere's plasmon needs ε₁ near −3.5 and a small ε₂.", "From 3.92 eV to 4.10 eV, ε₁ is negative for one polarisation and positive for another, and that is the widest of several such stretches. But to count as hyperbolic it has to be larger in size than ε₂ in both, and no such range is 0.05 eV wide. Within that stretch it comes nearest at 4.05 eV, where ε is −0.21 + 11i across c and 0.21 + 11i along c."]}, "run_times": {"this_property": ["r²SCAN single point with independent-particle optics (6 atoms, 640 k-points, 320-point k-mesh for the optics, 93 bands, k·p interpolation between the k-points): 49 s on 4 vCPUs (AMD EPYC)."]}}